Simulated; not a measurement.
{"formula": "Ti(SeO3)2", "space_group": "P2_1/c", "property": "point defect", "of": {"defect": "Nb on Ti's site"}, "method": {"name": "HSE06 supercell at one k-point, with the atoms held where r²SCAN left them after a search in PBEsol, and corrected for its size", "program": "VASP 6.6.1, with our DFT code for the band gap and the permittivities, and pydefect 0.10.1 for the correction", "known_error": "Twenty donors' levels were 0.13 eV from measured ones on average, but the eight deeper than 0.1 eV were 0.3 off and the worst 1.2."}, "notes": ["Charges from +1 to −1 were calculated, in a supercell of 54 atoms whose images lie 9.6 Å apart. There, at one mean-value k-point, away from Γ, VASP relaxed eight defect structures with PBEsol, and then, with r²SCAN, the best at each charge that the defect held. A relaxation stops, often at its first step in the second functional, once it is predicted to gain under 4 meV more in the first or 8 meV in the second, and that gain is counted. One that runs out of steps may have up to 50 meV left. The size correction (after Kumagai and Oba) uses a static permittivity of 20 to 33 by axis.", "Where Nb has a partly filled d or f shell, its levels are less sure, since its structures and spins are r²SCAN's, and a hybrid too can misplace such a shell.", "Only the nearest neighbours are listed, so longer bonds may be left out.", "In such a compound of Ti, HSE06's gap may be too wide as well as too narrow, and the levels' depths err with it.", "The remaining notes are on the crystal's structure and ground state.", "The gap in r²SCAN is typically 20 to 30% too narrow, by our tests."], "structure": {"cell": {"a": 4.772, "b": 8.333, "c": 6.846, "beta": 110.92}, "sites": [["Ti", "2a", 0, 0, 0], ["Se", "4e", 0.3655, 0.1419, 0.6786], ["O", "4e", 0.1003, 0.053, 0.7526], ["O", "4e", 0.26, 0.1615, 0.1715], ["O", "4e", 0.3342, 0.6538, 0.5931]], "relaxed_in": "r²SCAN", "starting_structure": "a measured one from the Crystallography Open Database"}, "values": {"host_band_gap_eV": 4.03, "stable_charges": [1, 0], "further_charges_may_be_stable": true, "transition_levels": [{"charges": "+1/0", "above_valence_band_eV": 3.4, "below_conduction_band_eV": 0.63}]}, "ground_state": {"method": "r²SCAN", "program": "our DFT code", "energy_above_hull_meV_per_atom": 0, "magnetic_order": "none"}, "notes_on_the_results": {"notes": ["VASP then ran HSE06 on three of the defect's structures and on the perfect cell, with the atoms held. Those are the states that were stable in r²SCAN or might become so, and the hybrid hasn't tested any other charge. The valence-band top is the perfect cell's highest level, moved by r²SCAN's step from its k-point to the true top, and the gap of 4.0 eV is HSE06's by our DFT code.", "As the Fermi level rises through the gap, the defect's charge goes from +1 to 0. (+1/0) lies 3.40 eV above the valence-band top and 0.63 eV below the conduction-band bottom. No negative state was found to be stable in the gap (but no starting structure put a second electron into the first one's distortion).", "Counting from the valence-band top, the study from r²SCAN's energies, in the same gap, has (+1/0) at 3.34 eV. That study's energy at a charge of 0 isn't plain r²SCAN's, whose self-interaction tends to spread a carrier. The trapped electron's energy is taken from its orbital, as calculated in the same structure without that carrier.", "At a charge of +1, it has 6 O at 1.96 to 2.01 Å, where Ti had 6 O at 1.92 to 1.97 Å. At a charge of 0, with one unpaired electron and 86% of the atoms' spin on one Nb, it has 6 O at 2.02 to 2.06 Å, where Ti had 6 O at 1.92 to 1.97 Å.", "With self-interaction taken out, the study in r²SCAN traps an electron 0.69 eV from the conduction-band bottom, at a charge of 0. Methods can differ by half an eV or more on such a carrier, even on one structure."]}, "run_times": {"this_property": ["Our DFT code, r²SCAN single point (18 atoms, 40 k-points): 12 s on 4 vCPUs (AMD EPYC).", "Our DFT code, HSE06 single point with band energies (18 atoms, 40 k-points, bands at 5 k-points): 81 s on 16 vCPUs (AMD EPYC).", "Our DFT code, r²SCAN single point with band energies (18 atoms, 90 k-points, bands at 4 k-points): 23 s on 4 vCPUs (Intel Xeon).", "Our DFT code, r²SCAN DFPT Γ-point phonons, permittivity and Born charges with their ground state (18 atoms, 60 k-points, further k-points of its own for the field's response): 32 s on 16 vCPUs (AMD EPYC).", "pydefect, finite-size charge corrections, 16 runs: 2 to 3 s each on 4 vCPUs, summing to 35 s.", "Its runs, timed or not, include those on the perfect crystal, and the semilocal search for the defect's structures."]}}